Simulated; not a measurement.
{"formula": "NaSi3BO8", "space_group": "P-1", "property": "relaxed structure and ground state", "method": {"name": "revPBE+D3", "program": "dft", "in_general": "The crystal is relaxed with density functional theory in a plane-wave PAW code, using revPBE+D3, with spin. That is revPBE, a GGA functional, with the D3(BJ) correction for dispersion forces. DFT starts from a learned potential's guess (PET-MAD or PET-OMat) where that lies near the starting structure, and from the starting structure too where the guess goes far. A few collinear magnetic orders are tried wherever a moment survives, and the relaxation keeps the starting symmetry unless such an order lowers it. All this is at 0 K, for perfectly ordered crystals, without zero-point energy, spin–orbit coupling or a Hubbard U."}, "values": {"volume_Å3_per_atom": 11.41, "density_g_per_cm3": 2.75, "formation_energy_eV_per_atom": -2.582, "band_gap_eV": 5.47, "least_direct_gap_eV": 5.58, "magnetic_order": "none"}, "structure": {"cell": {"a": 6.843, "b": 7.207, "c": 7.461, "alpha": 115.68, "beta": 100.62, "gamma": 106.69}, "sites": [["Na", "2i", 0.1319, 0.2643, 0.2489], ["Si", "2i", 0.2092, 0.8156, 0.197], ["Si", "2i", 0.3223, 0.8025, 0.6022], ["Si", "2i", 0.3544, 0.5426, 0.8175], ["B", "2i", 0.2226, 0.1731, 0.8518], ["O", "2i", 0.0042, 0.1424, 0.8717], ["O", "2i", 0.2029, 0.7061, 0.3491], ["O", "2i", 0.2164, 0.9425, 0.7557], ["O", "2i", 0.2334, 0.6482, 0.9801], ["O", "2i", 0.2701, 0.2725, 0.7229], ["O", "2i", 0.2766, 0.567, 0.6071], ["O", "2i", 0.3821, 0.3172, 0.0748], ["O", "2i", 0.4149, 0.0647, 0.3273]], "relaxed_in": "revPBE+D3", "starting_structure": "a measured one from the Crystallography Open Database", "before_relaxation": {"space_group": "P-1", "cell": {"a": 6.808, "b": 7.206, "c": 7.439, "alpha": 115.3, "beta": 100.71, "gamma": 106.94}, "sites": [["Na", "2i", 0.133, 0.2657, 0.2507], ["Si", "2i", 0.2097, 0.8155, 0.1962], ["Si", "2i", 0.3203, 0.8046, 0.601], ["Si", "2i", 0.3544, 0.5492, 0.8202], ["B", "2i", 0.2215, 0.1737, 0.8505], ["O", "2i", 0.0037, 0.144, 0.8714], ["O", "2i", 0.206, 0.7088, 0.3492], ["O", "2i", 0.2116, 0.9438, 0.746], ["O", "2i", 0.2336, 0.651, 0.9812], ["O", "2i", 0.2733, 0.2833, 0.7303], ["O", "2i", 0.2757, 0.5744, 0.6118], ["O", "2i", 0.3829, 0.309, 0.0718], ["O", "2i", 0.4171, 0.0601, 0.3241]]}}, "measured": ["Measured at an unlisted temperature: a = 6.808 Å, b = 7.206 Å, c = 7.439 Å, α = 115.30°, β = 100.71° and γ = 106.94° (Fleet, American Mineralogist 77, 76, 1992; COD 9001401). The relaxed volume is 0.7% larger. In the measured cell, the relaxed fractional coordinates put every atom within 0.08 Å of its measured place."], "notes_on_the_results": {"notes": ["Relaxed NaSi₃BO₈: space group P-1, 26 atoms in the primitive cell, 11.41 Å³ per atom, 2.75 g/cm³", "Neighbours: Na has 7 O (5 at 2.37 to 2.47 and 2 at 2.80 to 2.84 Å) [1 more O at 3.14 Å]. Si1, Si2 and Si3 have 4 O at 1.61 to 1.66 Å [SiO₄ tetrahedron, angles 102 to 115°]. B has 4 O (1 at 1.46, 1 at 1.48 and 2 at 1.49 Å). O1 has 1 B at 1.49 Å, 1 Si at 1.61 Å (B–O–Si 142°) and 2 Na at 2.44 and 2.47 Å. O2 and O8 have 2 Si at 1.63 to 1.64 Å (135 to 145° apart) and 1 Na at 2.80 to 2.84 Å. O3 and O7 have 1 B at 1.48 to 1.49 Å, 1 Si at 1.61 to 1.62 Å (B–O–Si 134 to 137°) and 1 Na at 2.37 to 2.41 Å. O4 has 2 Si at 1.62 and 1.63 Å (158° apart). O5 has 1 B at 1.46 Å and 1 Si at 1.62 Å (B–O–Si 122°). O6 has 2 Si at 1.65 and 1.66 Å (128° apart) and 1 Na at 2.37 Å. The shortest Na–B distance is 2.97 Å, Si–Si 2.97 Å, Na–Si 3.27 Å and Na–Na 3.59 Å.", "Formation energy: −2.582 eV per atom, from bcc Na (space group Im-3m), Si (space group Fd-3m), α-rhombohedral B (space group R-3m) and O₂ molecules.", "Magnetism: no moments survive from a start with parallel spins.", "Band gap (revPBE+D3): 5.47 eV, indirect, from the zone-boundary point k = (0.5, −0.5, 0) to Γ. The least direct gap is 5.58 eV, at Γ. Here k is in the reciprocal axes of the conventional cell."]}, "run_times": {"this_calculation": ["The learned potential PET-MAD, first guess at the structure, which DFT may not use (26 atoms): 19 s on 4 vCPUs (Intel Xeon).", "revPBE+D3 single point, 2 runs (26 atoms): 12 s (150 k-points) and 17 s (36 k-points, spin-polarised) on 16 vCPUs (Intel Xeon).", "revPBE+D3 relaxation (26 atoms, 36 k-points, 7 steps): 6 s on 16 vCPUs (AMD EPYC).", "revPBE+D3 single point with band energies, 2 runs (26 atoms, 36 k-points): 10 s (bands at 155 k-points) and 10 s (bands at 29 k-points) on 16 vCPUs (Intel Xeon).", "s-dftd3, D3 dispersion energies at several volumes (26 atoms): 2 s on 4 vCPUs (AMD EPYC).", "Together these used 16 vCPU-minutes."]}}